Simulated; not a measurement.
{"formula": "C14H18Ag2I4N2", "space_group": "P-1", "property": "orbital make-up of the electronic states", "method": {"name": "r²SCAN+rVV10, with Löwdin's projections of the states", "program": "our DFT code", "known_error": "In our tests on 61 crystals, our DFT code and VASP agreed within 0.05 eV on a centre and 1 point on a share nine times in ten, but another choice of orbitals often changes a share by 10 to 60% of itself, and typically moves a centre by 0.1 eV, or by 0.3 for an early metal's d and 0.7 for a metal's p."}, "notes": ["Our DFT code projects the states on free atoms' orbitals, made orthogonal by Löwdin's method, and our own script averages over energy, so counts and shares are approximate.", "A shell's centre is the mean energy of the middle 80% of its filled states, over all its element's atoms, and its marks are the means around their 10% and 90% points. Its count includes its share of the bonds, so a formally empty shell has one too.", "Energies are from the valence-band top, and states are counted down to −12 eV. A shell may have gaps between its marks, so its centre is a mean and needn't be a level. Weight in a distant band can pull a mark far out, and the centre too.", "The shares of the highest filled and the lowest empty state are means over any states that are degenerate with them. Those within 0.3 eV can differ, since a flatter band nearby can outweigh that state.", "The rest of the states lies in shells that aren't named, such as most elements' outer s, or in no orbital, as between the atoms. Most metals' empty p shells aren't projected on, so their neighbours' counts and shares take in part of that weight.", "These states are calculated without spin–orbit coupling, which would split I 5p.", "The remaining notes are on the crystal's structure and ground state.", "r²SCAN+rVV10 puts Cu's and Ag's filled d levels too high, so such a compound's gap is typically 0.6 to 1.1 eV too narrow, and can close.", "With spin–orbit coupling a gap in r²SCAN+rVV10 is usually too narrow, so it needn't be nearer the real one than the gap without."], "caution": "Some of these results are doubtful; see the notes after them.", "structure": {"cell": {"a": 7.229, "b": 8.255, "c": 9.219, "alpha": 90.7, "beta": 92.15, "gamma": 107.62}, "sites": [["Ag", "2i", 0.2429, 0.0056, 0.0051], ["C", "2i", 0.1106, 0.3398, 0.2548], ["C", "2i", 0.1227, 0.3616, 0.4051], ["C", "2i", 0.2257, 0.4662, 0.1705], ["C", "2i", 0.2517, 0.5061, 0.4677], ["C", "2i", 0.3534, 0.6083, 0.2378], ["C", "2i", 0.4219, 0.9231, 0.4672], ["C", "2i", 0.4933, 0.2225, 0.5478], ["N", "2i", 0.3664, 0.6248, 0.3838], ["H", "2i", 0.0136, 0.2248, 0.2041], ["H", "2i", 0.0369, 0.2661, 0.4755], ["H", "2i", 0.2198, 0.4548, 0.0532], ["H", "2i", 0.2703, 0.5313, 0.5841], ["H", "2i", 0.2991, 0.8869, 0.5387], ["H", "2i", 0.3693, 0.9531, 0.3612], ["H", "2i", 0.3667, 0.1879, 0.6151], ["H", "2i", 0.4497, 0.7101, 0.1786], ["H", "2i", 0.451, 0.2578, 0.4408], ["I", "2i", 0.0525, 0.1764, 0.8066], ["I", "2i", 0.4096, 0.7737, 0.8593]], "relaxed_in": "r²SCAN+rVV10", "starting_structure": "a measured one from the Crystallography Open Database"}, "values": {"filled_shells": {"Ag 4d": {"electrons_per_atom": 10.0, "centre_eV": -2.52, "lower_mark_eV": -3.2, "upper_mark_eV": -0.7}, "C 2p": {"electrons_per_atom": 2.7, "centre_eV": -6.01, "lower_mark_eV": -9.3, "upper_mark_eV": -3.0}, "N 2p": {"electrons_per_atom": 2.5, "centre_eV": -6.89, "lower_mark_eV": -9.6, "upper_mark_eV": -3.4}, "H 1s": {"electrons_per_atom": 0.7, "centre_eV": -6.54, "lower_mark_eV": -10.1, "upper_mark_eV": -4.1}, "I 5p": {"electrons_per_atom": 5.6, "centre_eV": -1.35, "lower_mark_eV": -3.1, "upper_mark_eV": -0.2}}, "shares_within_0.3_eV_of_the_valence_band_top_percent": {"I 5p": 72, "Ag 4d": 25, "C 2p": 1, "the rest": 2}, "shares_within_0.3_eV_of_the_conduction_band_bottom_percent": {"C 2p": 72, "N 2p": 21, "I 5p": 1, "H 1s": 1, "the rest": 4}, "shares_of_the_highest_filled_state_percent": {"I 5p": 76, "Ag 4d": 22, "C 2p": 1, "the rest": 1}, "shares_of_the_lowest_empty_state_percent": {"C 2p": 72, "N 2p": 20, "H 1s": 2, "I 5p": 1, "the rest": 5}}, "ground_state": {"method": "r²SCAN+rVV10", "program": "our DFT code", "energy_above_hull_meV_per_atom": 146, "magnetic_order": "none"}, "notes_on_the_results": {"notes": ["What a shell has below the lowest energy that is counted, as in the 2s bands of N, O and F, is left out, so its count can be short. That limit may run through a band here, so the marks and centres of H 1s may depend on it."]}, "run_times": {"this_property": ["Our DFT code, r²SCAN+rVV10 single point with density of states (40 atoms, 48 k-points, 336-point k-mesh for the density of states): 1.9 min on 16 vCPUs (AMD EPYC)."]}}